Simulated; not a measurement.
{"formula": "ZrAsO4", "space_group": "Cm", "property": "lattice thermal conductivity", "of": {"temperature_K": 300}, "method": {"name": "the phonons' Boltzmann equation with three-phonon, four-phonon and isotope scattering, and wave-like tunnelling between branches, on forces from r²SCAN", "program": "The DFT code, phono3py 4.13 and FourPhonon 1.3, with our own scripts for the force constants", "known_error": "In our test of r²SCAN near 300 K on 44 crystals that are bonded in three dimensions, it lay typically 13% above single crystals' measured values and 50% above polycrystals', and one in ten was off by a factor of 2."}, "notes": ["The crystal is taken as perfectly ordered, and any mixing of its elements on one kind of site, as in a solid solution, would usually lower the conductivity, and greatly if their masses differ widely.", "The conductivity is a mean over directions, for the perfect lattice as it is at 0 K, whether or not that survives to this temperature.", "The force constants were fitted to the forces in 142 randomly displaced supercells, with Born charges found by perturbation theory with r²SCAN.", "The strongest bonds set the cubic forces' share, which says little of a loosely held atom.", "The carriers' medians are weighted by the heat that each mode carries, and that of the free path needn't be the product of the other two. These medians follow whichever modes still carry the heat, so more scattering can raise them.", "The carriers' speed along a direction is only its part that way, and the figures that name no direction are of the mean.", "Branches are counted from the lowest at each wavevector.", "The phonons' mesh has 882 wavevectors, and a listed mode's share of the heat is that of all its equivalent wavevectors together. The modes nearest Γ also stand for the longer waves that the mesh misses, so their shares, and those of the lowest frequencies, depend on the mesh. The four-phonon rates are sampled at random, so the lifetime and share of a mode that is scattered mostly that way can be far off.", "Tunnelling between branches is in the conductivity, and is left out of the shares of the heat and of the medians.", "An element's sites are numbered in the order in which the structure lists them.", "Wavevectors q are in the reciprocal axes of the conventional cell.", "The remaining notes are on the crystal's structure and ground state.", "The gap in r²SCAN is typically 20 to 30% too narrow, by our tests."], "structure": {"cell": {"a": 8.721, "b": 6.669, "c": 6.525, "beta": 109.68}, "sites": [["Zr", "2a", 0, 0, 0], ["Zr", "2a", 0.4659, 0, 0.1937], ["As", "2a", 0.5447, 0, 0.7677], ["As", "2a", 0.9133, 0, 0.4271], ["O", "2a", 0.0278, 0, 0.689], ["O", "2a", 0.238, 0, 0.1572], ["O", "2a", 0.7157, 0, 0.3925], ["O", "2a", 0.7508, 0, 0.8863], ["O", "4b", 0.4712, 0.3129, 0.2909], ["O", "4b", 0.4924, 0.1815, 0.9395]], "relaxed_in": "r²SCAN", "starting_structure": "a calculated one from the Open Quantum Materials Database"}, "values": {"conductivity_W_per_m_K": 4.4, "conductivity_by_axis_W_per_m_K": {"a": 4.6, "b": 6.0, "c": 3.2}, "principal_conductivities_W_per_m_K": [2.6, 4.7, 6.0], "isotopically_pure_conductivity_W_per_m_K": 4.4, "conductivity_in_100_nm_grains_W_per_m_K": 3.2, "conductivity_by_axis_within_one_100_nm_grain_W_per_m_K": {"a": 3.3, "b": 4.5, "c": 2.2}, "frequency_below_which_heat_is_carried_in_100_nm_grains_cm-1": {"50%": 71, "90%": 207}, "percent_of_heat_by_the_lowest_three_branches_in_100_nm_grains": 72, "lattice_thermal_diffusivity_mm2_per_s": 2.1, "isochoric_heat_capacity_MJ_per_m3_K": 2.07, "heat_carriers": {"median_free_path_nm": 25, "median_speed_km_per_s": 2.8, "median_lifetime_ps": 7.8, "percent_of_heat_capacity_that_carries_half_the_heat": 1.3}, "heat_carriers_along_the_best_direction": {"median_speed_km_per_s": 2.3, "median_lifetime_ps": 6.6, "percent_of_heat_capacity_that_carries_half_the_heat": 0.93}, "heat_carriers_along_the_worst_direction": {"median_speed_km_per_s": 1.6, "median_lifetime_ps": 10, "percent_of_heat_capacity_that_carries_half_the_heat": 0.49}, "frequency_below_which_heat_is_carried_cm-1": {"50%": 59, "90%": 163}, "percent_of_heat_by_frequency_cm-1": {"0 to 50": 39, "50 to 100": 40, "100 to 150": 9, "150 to 200": 4, "200 to 250": 2, "250 to 300": 1, "over 300": 5}, "percent_of_heat_by_branch": {"1": 35, "2": 31, "3": 14, "4": 5, "5": 2, "6": 2, "7 to 36": 12}, "modes_that_carry_the_most_heat": [{"branch": 1, "at": "q = (0, 1/7, 0)", "equivalent_wavevectors": 2, "frequency_cm-1": 19, "speed_km_per_s": 2.6, "lifetime_ps": 130, "percent_of_heat": 2.6}, {"branch": 1, "at": "q = (1/7, 1/7, 0)", "equivalent_wavevectors": 4, "frequency_cm-1": 25, "speed_km_per_s": 2.9, "lifetime_ps": 55, "percent_of_heat": 2.0}, {"branch": 2, "at": "q = (0, 1/7, 0)", "equivalent_wavevectors": 2, "frequency_cm-1": 25, "speed_km_per_s": 3.5, "lifetime_ps": 58, "percent_of_heat": 2.0}, {"branch": 1, "at": "q = (0, 0, 1/9)", "equivalent_wavevectors": 2, "frequency_cm-1": 14, "speed_km_per_s": 2.6, "lifetime_ps": 130, "percent_of_heat": 1.9}, {"branch": 2, "at": "q = (0, 1/7, 1/9)", "equivalent_wavevectors": 4, "frequency_cm-1": 34, "speed_km_per_s": 3.6, "lifetime_ps": 30, "percent_of_heat": 1.7}, {"branch": 1, "at": "q = (0, 1/7, 1/9)", "equivalent_wavevectors": 4, "frequency_cm-1": 24, "speed_km_per_s": 2.7, "lifetime_ps": 49, "percent_of_heat": 1.5}, {"branch": 2, "at": "q = (1/7, 0, −1/9)", "equivalent_wavevectors": 2, "frequency_cm-1": 24, "speed_km_per_s": 3.4, "lifetime_ps": 56, "percent_of_heat": 1.4}, {"branch": 2, "at": "q = (1/7, 0, 0)", "equivalent_wavevectors": 2, "frequency_cm-1": 16, "speed_km_per_s": 2.9, "lifetime_ps": 86, "percent_of_heat": 1.4}], "heat_capacity_weighted_anharmonic_linewidth_percent_of_frequency": 2.4, "cubic_forces_at_classical_thermal_displacements_percent_of_harmonic": 15, "four_phonon_percent_of_heat_carrying_phonons_scattering": 16, "tunnelling_percent_of_conductivity": 7}, "ground_state": {"method": "r²SCAN", "program": "dft", "energy_above_hull_meV_per_atom": 45, "magnetic_order": "none"}, "notes_on_the_results": {"notes": ["The direction of the lowest principal value lies 12° from the normal to a and b.", "The conductivity would be 19% higher without four-phonon scattering, and 1% lower in the relaxation-time approximation.", "Our own correction for the longest sound waves, which phono3py's mesh samples poorly, gives 11% of the conductivity.", "The grains' walls are taken to scatter every phonon. The conductivity in grains includes 0.32 W/(m K) of tunnelling, which was calculated again with the walls' scattering added to the modes' widths. The values by axis within one grain include tunnelling.", "Tunnelling isn't calculated again for the mean values without four-phonon scattering and with one isotope of each element, but is held at 0.32 W/(m K).", "By the fitted force constants, the lowest optical mode at Γ is 53 cm⁻¹, with 95% of its kinetic energy on O (25% on O6 and 21% on O4); and the lowest mode of the waves that double the cell, at q = (0, 0, 1/2), is 36 cm⁻¹, with 66% of its kinetic energy on O (20% on O4 and 18% on O3), 21% on As (11% on As2) and 13% on Zr. Under 40 cm⁻¹ the fit can be off by tens of cm⁻¹, and can hide a weak instability. A mode can be low because its atoms are heavy, so these shares needn't show which atom is held most loosely.", "A separate calculation of its harmonic spectrum, by frozen waves, found no imaginary mode at its own wavevectors."]}, "run_times": {"this_property": ["Drawing of randomly displaced supercells: 2 s on 4 vCPUs (AMD EPYC).", "r²SCAN single point, 86 runs: from 11 s (36 atoms, 4 k-points) to 35 s (60 atoms, 4 k-points) on 4 vCPUs, summing to 27 min.", "r²SCAN single point, 60 runs: from 7 s to 25 s (both of those: 48 atoms, 2×2×2 k-mesh) on 16 vCPUs (AMD EPYC), summing to 10 min.", "r²SCAN DFPT permittivity and Born charges with their ground state (12 atoms, 48 k-points, further k-points of its own for the field's response): 12 s on 16 vCPUs (AMD EPYC).", "phono3py and FourPhonon, phonon Boltzmann transport with three-phonon scattering and randomly sampled four-phonon processes, after a fit of force constants to given forces (12 atoms, 882 three-phonon q-points): 13 min on 16 vCPUs (Intel Xeon).", "Together these used 8.0 vCPU-hours."]}}